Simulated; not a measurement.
{"formula": "Mg2Al4Si5O18", "space_group": "P1", "property": "spin–orbit splittings at the band edges", "method": {"name": "r²SCAN with spin–orbit coupling", "program": "dft", "known_error": "In our tests on 11 semiconductors with no atom heavier than tellurium, r²SCAN's split-off energies were typically 5% under the measured ones (in Carrier and Wei, arXiv:cond-mat/0403409), while its gaps are usually too narrow, and its spin splittings have had only one test against measurement (Sakano et al., arXiv:1205.3005)."}, "notes": ["The bands, and so the gap, were made self-consistent with spin–orbit coupling, with no atom moved.", "The remaining notes are on the crystal's structure and ground state.", "The gap in r²SCAN is typically 20 to 30% too narrow, by our tests."], "structure": {"cell": {"a": 9.38, "b": 9.708, "c": 9.777, "alpha": 60.63, "beta": 89.94, "gamma": 89.95}, "sites": [["Mg", "1a", 0, 0, 0], ["Mg", "1a", 0.0002, 0.3357, 0.3388], ["Mg", "1a", 0.5022, 0.0008, 0.9989], ["Mg", "1a", 0.5029, 0.3334, 0.3428], ["Al", "1a", 0.0004, 0.1669, 0.1687], ["Al", "1a", 0.251, 0.4118, 0.5607], ["Al", "1a", 0.5017, 0.1668, 0.1694], ["Al", "1a", 0.5009, 0.1708, 0.6641], ["Al", "1a", 0.502, 0.6676, 0.17], ["Al", "1a", 0.7507, 0.0311, 0.5618], ["Al", "1a", 0.7501, 0.5553, 0.4062], ["Al", "1a", 0.9988, 0.6671, 0.1715], ["Si", "1a", -0.0001, 0.1702, 0.6653], ["Si", "1a", 0.2489, 0.5667, 0.0362], ["Si", "1a", 0.2494, 0.784, 0.2847], ["Si", "1a", 0.2507, 0.0452, 0.3986], ["Si", "1a", 0.2514, 0.2964, 0.9356], ["Si", "1a", 0.25, 0.936, 0.7678], ["Si", "1a", 0.7505, 0.2921, 0.7792], ["Si", "1a", 0.751, 0.7699, 0.9358], ["Si", "1a", 0.7523, 0.3966, 0.0483], ["Si", "1a", 0.753, 0.9371, 0.2823], ["O", "1a", 0.0957, 0.3163, 0.5451], ["O", "1a", 0.1037, 0.022, 0.7906], ["O", "1a", 0.1091, 0.1539, 0.3224], ["O", "1a", 0.1104, 0.1849, 0.0151], ["O", "1a", 0.1102, 0.8156, 0.1714], ["O", "1a", 0.1107, 0.5348, 0.147], ["O", "1a", 0.2408, 0.7489, 0.8893], ["O", "1a", 0.2432, 0.6081, 0.4241], ["O", "1a", 0.2481, 0.439, 0.9769], ["O", "1a", 0.2483, 0.9085, 0.3504], ["O", "1a", 0.2498, 0.9716, 0.5878], ["O", "1a", 0.2538, 0.3673, 0.7528], ["O", "1a", 0.3884, 0.014, 0.803], ["O", "1a", 0.3914, 0.1849, 0.0169], ["O", "1a", 0.3917, 0.5406, 0.1377], ["O", "1a", 0.3917, 0.8132, 0.1767], ["O", "1a", 0.3922, 0.1521, 0.3222], ["O", "1a", 0.3908, 0.3163, 0.5284], ["O", "1a", 0.6, 0.5248, 0.3205], ["O", "1a", 0.6071, 0.1545, 0.5291], ["O", "1a", 0.6087, 0.322, 0.1518], ["O", "1a", 0.6096, 0.0179, 0.1746], ["O", "1a", 0.6099, 0.8033, 0.0143], ["O", "1a", 0.6122, 0.1776, 0.8103], ["O", "1a", 0.7505, 0.4359, 0.6076], ["O", "1a", 0.7505, 0.8789, 0.752], ["O", "1a", 0.7526, 0.5843, 0.9802], ["O", "1a", 0.7543, 0.7541, 0.3438], ["O", "1a", 0.7589, 0.3458, 0.912], ["O", "1a", 0.7618, 0.9841, 0.416], ["O", "1a", 0.8914, 0.0219, 0.1662], ["O", "1a", 0.8932, 0.3202, 0.1572], ["O", "1a", 0.8933, 0.8037, 0.0131], ["O", "1a", 0.8986, 0.1831, 0.7983], ["O", "1a", 0.9005, 0.5224, 0.3214], ["O", "1a", 0.9061, 0.1434, 0.5438]], "relaxed_in": "r²SCAN", "starting_structure": "a calculated one from the Alexandria database"}, "values": {"r²SCAN_gap_without_the_coupling_eV": 5.18, "r²SCAN_gap_with_the_coupling_eV": 5.18, "valence_top_at": "Γ", "conduction_bottom_at": "Γ", "valence_spin_splitting_meV": 0, "valence_spin_splitting_coefficient_α_eV_Å": "under 0.05", "conduction_spin_splitting_meV": 0, "conduction_spin_splitting_coefficient_α_eV_Å": "under 0.05"}, "ground_state": {"method": "r²SCAN", "program": "dft", "energy_above_hull_meV_per_atom": 23, "magnetic_order": "none"}, "notes_on_the_results": {"notes": ["Without the coupling, neither edge is a threefold level that lies clear of the other bands, so no split-off energy is given.", "Spins at the valence edge: the band's two branches lie within 1 meV of each other. Near Γ they have no splitting that is linear in k, or one with a coefficient under 0.05 eV Å.", "Spins at the conduction edge: the band's two branches lie within 1 meV of each other. Near Γ they have no splitting that is linear in k, or one with a coefficient under 0.05 eV Å.", "The remaining notes are on the crystal's structure and ground state.", "Another structure of this formula, one from the Materials Project in space group Cccm, lies 23 meV per atom below the crystal."]}, "run_times": {"this_property": ["r²SCAN+SOC single point with band energies (58 atoms, 3×3×3 k-mesh, with a search for the band edges over many further k-points): 3.3 min on 16 vCPUs (AMD EPYC)."]}}